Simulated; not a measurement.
{"formula": "ZrPd3", "space_group": "P6_3/mmc", "property": "dilute substitutional solute", "of": {"solute": "Cu"}, "method": {"name": "r²SCAN supercell, relaxed in a fixed cell and corrected for its strain", "program": "dft", "known_error": "In pure non-magnetic metals, plain r²SCAN missed 22 measured heats of solution by 0.13 eV on average and up to 0.5, 32 changes of volume by 0.6 Å³ and up to 3.8, with transition metals' the worst, and 18 bindings with a vacancy by 0.07 eV and up to 0.2, and all three heats at saturation were 0.3 to 0.7 eV too high; no compound was checked."}, "notes": ["One atom of Cu took the place of one of Zr or Pd in a supercell of 48 atoms that repeats every 9.3 Å, and the atoms were relaxed in the fixed cell. Each of four unlike sites was calculated.", "An element's sites are numbered in the order in which the structure lists them."], "values": {"heat_of_solution_from_its_element_eV": null, "heat_of_solution_at_saturation_eV": null, "change_of_volume_Å3_per_solute_atom": null}, "structure": {"cell": {"a": 5.643, "c": 9.282}, "sites": [["Zr", "2a", 0, 0, 0], ["Zr", "2c", "1/3", "2/3", 0.25], ["Pd", "6g", 0.5, 0, 0], ["Pd", "6h", 0.8304, 0.6608, 0.25]], "relaxed_in": "r²SCAN", "starting_structure": "a measured one from the Crystallography Open Database"}, "ground_state": {"method": "r²SCAN", "program": "dft", "energy_above_hull_meV_per_atom": 0, "magnetic_order": "none"}, "notes_on_the_results": {"notes": ["With the Cu on Zr2, a check fails. It seems to shift the Fermi level of so small a supercell, which can make its energy far too high. So the numbers below are only as calculated, and none counts as a value.", "Its heat of solution on Zr2 is −0.67 eV, counted from fcc Cu (space group Fm-3m), so dissolving it gives off heat. That is for the growth of the host that favours the solute most, with a chemical potential, counted from the element at 0 K, of −2.91 eV for Zr, in equilibrium with solid ZrPd₅ (structure by analogy). The heat would be −0.11 eV on Zr1, 0.13 eV on Pd1 and 0.13 eV on Pd2, in the growth that favours each. So those differences needn't be site preferences. The Cu prefers the site of Zr2 to that of Pd1 by 1.64 eV where the host is grown poorest in Zr, and the site of Pd1 to that of Zr2 by 1.71 eV where it is poorest in Pd. At saturation the heat on Zr2 is −0.58 eV, with chemical potentials, counted from the elements at 0 K, of −0.09 eV for Cu and −2.91 eV for Zr, in equilibrium with solid ZrPd₅ (structure by analogy) and solid Pd₃Cu₄ from Alexandria. That heat depends on how stable solid ZrPd₅ and solid Pd₃Cu₄ really are, for which only a predicted structure was used. With little or no cost even then, it may dissolve far beyond the dilute limit, or form a compound that isn't listed.", "With the Cu on Zr2, relaxing moves the nearest atoms: 12 Pd by 0.01 Å inwards. The Cu stays on the site, and as nearest neighbours has 12 Pd at 2.82 Å. By the cell's stress and the host's bulk modulus, each atom of Cu would shrink the crystal by 6.8 Å³, or 43% of a mean atom's volume. For the fixed cell's strain, 0.02 eV has been taken off its energy there. The Cu has next to no moment.", "On Zr1 the Cu would change the volume by −6.4 Å³, and has 12 Pd at 2.80 to 2.83 Å. On Pd1 it would change the volume by −1.7 Å³, and has 8 Pd at 2.78 Å and 4 Zr at 2.86 Å. On Pd2 it would change the volume by −1.8 Å³, and has 8 Pd at 2.70 to 2.85 Å and 4 Zr at 2.85 to 2.91 Å.", "No site between the atoms was calculated. Each cell was relaxed again after the Cu had been pushed 0.3 Å off its place, so that no symmetry could hold it. That gained no more than 0.02 eV. A lower form may still have been missed. Zero-point motion and the entropy of vibrations are left out."]}, "run_times": {"this_property": ["Choice of a supercell: 3 s on 16 vCPUs (AMD EPYC).", "r²SCAN single point, 11 runs: from 13 s (16 atoms, 756 k-points) to 2.4 min (48 atoms, 252 k-points) on 16 vCPUs (AMD EPYC), summing to 9.9 min.", "r²SCAN relaxation in a fixed cell, 12 runs (48 atoms, 3×3×3 k-mesh): from 14 s (3 steps) to 75 s (5 steps) on 16 vCPUs (AMD EPYC), summing to 8.7 min.", "Together these used 5.0 vCPU-hours.", "Its runs, timed or not, include those on the perfect crystal, but not any shared ones behind its elements' energies and its competing phases."]}}